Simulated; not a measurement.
{"formula": "HfCoIn", "space_group": "Cmcm", "property": "magnetic ground state among collinear orders", "method": {"name": "r²SCAN", "program": "dft", "known_error": "On metals of V to Ni other than oxides and halides in our tests, it told rightly whether a magnet has a net moment or is an antiferromagnet in 82 of 96, made strong magnets' net moments 14% too large on average, and gave moments to 13 of 22 that have no magnetic order. Its competing phases and elements may have used one too. Put on one zero, their energies agreed within 0.13 meV per atom in nine of ten, but about one magnetic run in fifty ended in another state."}, "notes": ["The moments are spins alone, and a site's is that within a sphere whose radius is about 0.4 of its atom's shortest bond.", "The values with spin–orbit coupling rest on a further run, with no atom moved and the spins started along c. All the others leave it out.", "r²SCAN puts the magnetic metals Cr, Fe and Co too low in energy beside many of their compounds, so one that has been made can seem unstable, most of all where that element is among its competing phases.", "Plain r²SCAN's moments in the antiferromagnetic metals that we tested were about right where the measured ones are large, but 1 to 2 μB too high where those are about 2 μB or less. Plain r²SCAN also gives moments, small or large, to many metals that have no magnetic order."], "caution": "Some of these results are doubtful; see the notes after them.", "values": {"magnetic_order": "antiferromagnetic", "kind_of_order_is_decided_in_this_method": true, "net_moment_μB_per_formula_unit": 0.0, "site_moments_μB": {"Hf": [0.05, -0.05], "Co": [0.91, -0.91]}, "with_spin_orbit": {"sizes_of_spin_moments_μB": {"Co": 0.88}}, "without_it_on_the_same_k_points": {"sizes_of_spin_moments_μB": {"Co": 0.89}}, "list_of_orders": [{"order": "the ground state's order (spins opposed in all of the Co–Co pairs at 2.62 Å and all at 7.15 Å)", "energy_meV_per_magnetic_atom": -26}, {"order": "spins opposed in all of the Co–Co pairs at 2.62 Å and half at 7.15 Å", "energy_meV_per_magnetic_atom": -19.9}, {"order": "spins opposed in half of the Co–Co pairs at 2.62 Å and half at 7.15 Å", "energy_meV_per_magnetic_atom": -12.6}, {"order": "spins opposed in none of the Co–Co pairs at 2.62 Å and half at 7.15 Å (0.6 μB on Co)", "energy_meV_per_magnetic_atom": -1.4}, {"order": "parallel spins (0.6 μB on Co)", "energy_meV_per_magnetic_atom": 0}]}, "structure": {"cell": {"a": 3.218, "b": 16.511, "c": 4.127}, "sites": [["Hf", "4c", 0, 0.0787, 0.25], ["Co", "4c", 0, 0.4512, 0.25], ["In", "4c", 0, 0.2971, 0.25]], "relaxed_in": "r²SCAN", "starting_structure": "a calculated one from the Alexandria database"}, "ground_state": {"method": "r²SCAN", "program": "dft", "energy_above_hull_meV_per_atom": 69}, "notes_on_the_results": {"notes": ["By their coarse meshes of k-points, the list's energies can be several meV off.", "Learned potentials relaxed some other structures of this formula and put them higher, and DFT didn't calculate them, so one may still be lower.", "Spins are opposed in all of the Co–Co pairs at 2.62 Å and in none at 3.22 Å. The spins form alternating (001) layers, 2.1 Å apart.", "This is the lowest state found from nine collinear starts. The list's distances and energies, per Co, are from rougher runs with fewer k-points, on the structure relaxed from parallel spins. With the two compared states relaxed and with the full k-points, this state lies 26 meV per Co below parallel spins. The list leaves out the state without moments, which lies at +33."]}}